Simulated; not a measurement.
{"formula": "BiVO4", "space_group": "I4_1/amd", "property": "pair of antisites", "of": {"defect": "Bi and V on each other's sites", "charge": 0}, "method": {"name": "r²SCAN supercell, relaxed in a fixed cell", "program": "dft", "known_error": "It wasn't checked against measurement; in seven tests a larger cell changed it by up to 0.34 eV, and may change it by more where the two atoms aren't neighbours or leave their sites."}, "notes": ["Two nearby atoms of unlike elements, from among Bi and V, were exchanged in a supercell of 72 atoms that repeats every 10.3 Å, and all atoms were relaxed in the fixed cell.", "Only the neutral defect was calculated, though in a crystal with a gap a charged one may cost less.", "The values leave out spin–orbit coupling.", "The remaining notes are on the crystal's structure and ground state.", "With spin–orbit coupling a gap in r²SCAN is usually too narrow, so it needn't be nearer the real one than the gap without."], "values": {"energy_to_exchange_two_nearby_atoms_eV": 4.05}, "structure": {"origin_choice": 2, "cell": {"a": 7.303, "c": 6.441}, "sites": [["Bi", "4a", 0, 0.75, 0.125], ["V", "4b", 0, 0.25, 0.375], ["O", "16h", 0, 0.0689, 0.2059]], "relaxed_in": "r²SCAN", "starting_structure": "a measured one from the Crystallography Open Database"}, "ground_state": {"method": "r²SCAN", "program": "dft", "energy_above_hull_meV_per_atom": 0, "magnetic_order": "none"}, "notes_on_the_results": {"notes": ["The pair is Bi–V (3.22 Å), whose exchange takes 4.05 eV.", "The mean distance to the atoms that were nearest to each site goes from 2.45 to 2.28 Å with V on Bi's site (8 O, which end at 1.61 to 3.48 Å) and from 1.71 to 2.23 Å with Bi on V's site (4 O, which end at 2.07 to 2.57 Å). The distances that shorten by 0.4 Å or more, to under 3.6 Å, are 1 O–V from 2.51 to 1.61 Å, 1 O–V from 2.51 to 1.78 Å, 1 O–V from 2.39 to 1.91 Å, 1 O–V from 2.51 to 2.01 Å, 1 V–V from 3.99 to 3.45 Å, 1 Bi–V from 3.99 to 3.40 Å and 23 more, which may include new bonds. Besides, 1 Bi and 5 O move by 0.7 to 1.4 Å.", "The crystal's gap in r²SCAN is 2.86 eV, and the swap leaves 2.0 empty states in it, about 2.1 eV above the valence band. Further empty levels lie down to about 0.3 eV under the conduction band.", "A learned potential (PET-OMat) gave DFT its first guess. It also pushed the atoms around this pair to look for other minima, and the lowest that it reached in that way led DFT to the same energy as another starting structure.", "The remaining notes are on the crystal's structure and ground state.", "Without spin–orbit coupling, a wide gap in r²SCAN of an oxide of Bi is typically within about 10% of the measured edge of absorption."]}, "run_times": {"this_property": ["The learned potential PET-OMat, relaxations of a supercell with an antisite pair (72 atoms, 1 defect position): 4.8 min on 16 vCPUs (AMD EPYC).", "r²SCAN relaxation in a fixed cell, 3 runs (72 atoms, 9 k-points): from 82 s (7 steps) to 2.4 min (14 steps) on 16 vCPUs (AMD EPYC), summing to 5.4 min.", "r²SCAN single point, 5 runs (72 atoms): from 47 s (16 k-points) to 63 s (9 k-points, spin-polarised) on 16 vCPUs (AMD EPYC), summing to 4.6 min.", "r²SCAN single point, 2 runs (12 atoms): 12 s (96 k-points) and 15 s (54 k-points) on 4 vCPUs (AMD EPYC).", "Together these used 4.0 vCPU-hours.", "Its runs, timed or not, include those on the perfect crystal."]}}